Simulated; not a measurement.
{"material": "amorphous Mg₀.₉Hf₀.₁O₀.₆₇N₀.₂₉ on GaN", "family": "amorphous insulators on GaN and silicon carbide", "design": {"channel": "GaN", "host": "Mg", "guest": "Hf", "share": 0.1, "nitrogen": 0.3}, "what": "one periodic stack of partly crystallised Mg₀.₉Hf₀.₁O₀.₆₇N₀.₂₉ and GaN(0001), with two interfaces", "formula": "Ga120Hf7Mg63H18N142O53", "method": "Quenched from the melt with the learned potential PET-MAD, and partly relaxed in r²SCAN with the channel's inner planes held. The barriers use this stack's line-up, HSE06 edges for the channel, and dielectric-dependent PBE0 edges for the vibrating glass. The channel is two mirrored halves, whose backs are capped with hydrogen and face each other across a gap.", "check_against_measurements": {"summary": "Barriers for holes were compared with 18 photoemission values from three groups, mostly of simple oxides on GaN. A change of insulator within one group's values was 0.63 eV off, against 1.03 eV for predicting no change, but among the metal oxides alone it was hardly better than predicting no change. Barriers for electrons failed the same check (1.6 eV off, no better than no change), and oxynitrides, the interface's own dipole and the other properties are unchecked.", "properties": {"barrier for holes": {"bar": "missed, with an error in a change of 0.63 eV, where 0.5 was allowed and predicting no change gives 1.03", "least_change_taken_as_resolved": "0.65 eV"}}, "failed": {"barrier for electrons": "an error in a change of 1.63 eV, against a bar of 0.50 and 1.60 for predicting no change"}}, "known_limit": "Against 12 measured cases on GaN and SiC, ten of this method's conduction edges were within about 0.8 eV, as often high as low. MgO's was about 3 eV too low, and that of an oxide of Al and Ti 1.5 eV too high. So a change in the barrier for electrons between insulators was no better than predicting none.", "caveats": ["By our own rule, a cell is partly crystallised if its cations' strongest Bragg peak is over half a perfect crystal's. Glassy ones have 0.15 to 0.4 of it, and some lie between.", "The hybrid's gaps of these glasses can miss those of real films by about 2 eV either way. Silica's is 9.9 eV against a measured 8.9 (Afanas'ev and Stesmans, 2000), and MgO's barriers on GaN are 2.3 eV for holes and 0.1 for electrons, against a measured 1.2 and 2.8 (Supardan and colleagues, 2019)."], "why_null": "On GaN, this method put the conduction edge about 3 eV too low for MgO, and 1.5 eV too high for an oxide of Al and Ti, so it gives no barrier for electrons for insulators like those.", "against_photoemission": "This very pair wasn't compared. In the check's MgO on GaN, the insulator's conduction edge over the channel's valence edge is 2.91 eV below one group's measured value, and the barrier for holes is 1.12 eV above one group's measured value. Nitrogen moves the valence edge, and this design may miss by another amount.", "quench_ps": 13.8, "partly_crystallised": true, "strongest_bragg_peak_of_the_cations": 0.881, "barriers_ev": {"electrons": null, "holes": 0.538}, "r2scan_gap_at_one_k_point_ev": 1.143, "largest_force_left_ev_angstrom": 0.045, "structure_from_learned_potential": {"lattice_angstrom": [[9.567, 5.524, 0.0], [-9.567, 5.524, 0.0], [0.0, 0.0, 46.377]], "sites_fractional": [["Ga", 0.0011, 0.5048, 0.6042], ["Ga", 0.1699, 0.8354, 0.6052], ["Ga", 0.0117, 0.0074, 0.6083], ["Ga", 0.1707, 0.3359, 0.6046], ["Ga", 0.3335, 0.6667, 0.6039], ["Ga", 0.3395, 0.1663, 0.6078], ["Ga", 0.5005, 0.5005, 0.6048], ["Ga", 0.6685, 0.8334, 0.6037], ["Ga", 0.5048, 0.0003, 0.6057], ["Ga", 0.6683, 0.3376, 0.6042], ["Ga", 0.8339, 0.6699, 0.6044], ["Ga", 0.8363, 0.1703, 0.6057], ["N", 0.1678, 0.6688, 0.5906], ["N", 0.3381, 0.9995, 0.5916], ["N", 0.173, 0.1699, 0.5915], ["N", 0.3352, 0.5017, 0.5905], ["N", 0.5021, 0.8342, 0.5909], ["N", 0.5015, 0.3346, 0.5909], ["N", 0.6673, 0.6671, 0.5906], ["N", 0.8389, 0.0038, 0.5926], ["N", 0.6697, 0.1689, 0.5919], ["N", 0.8348, 0.5035, 0.5906], ["N", 0.0031, 0.8372, 0.5919], ["N", 0.0015, 0.3359, 0.5917], ["Ga", 0.1668, 0.6673, 0.5488], ["Ga", 0.334, 0.0004, 0.5496], ["Ga", 0.1676, 0.1665, 0.5497], ["Ga", 0.3336, 0.4999, 0.5488], ["Ga", 0.5002, 0.8337, 0.5489], ["Ga", 0.4993, 0.3329, 0.5493], ["Ga", 0.6665, 0.6663, 0.5487], ["Ga", 0.8352, 0.0009, 0.5499], ["Ga", 0.667, 0.1667, 0.5493], ["Ga", 0.8334, 0.5005, 0.5488], ["Ga", 0.0007, 0.8345, 0.5496], ["Ga", 0.0003, 0.3335, 0.5492], ["N", 0.0, 0.5, 0.5352], ["N", 0.1667, 0.8333, 0.5352], ["N", 0.0, 0.0, 0.5352], ["N", 0.1667, 0.3333, 0.5352], ["N", 0.3333, 0.6667, 0.5352], ["N", 0.3333, 0.1667, 0.5352], ["N", 0.5, 0.5, 0.5352], ["N", 0.6667, 0.8333, 0.5352], ["N", 0.5, 0.0, 0.5352], ["N", 0.6667, 0.3333, 0.5352], ["N", 0.8333, 0.6667, 0.5352], ["N", 0.8333, 0.1667, 0.5352], ["Ga", 0.0, 0.5, 0.493], ["Ga", 0.1667, 0.8333, 0.493], ["Ga", 0.0, 0.0, 0.493], ["Ga", 0.1667, 0.3333, 0.493], ["Ga", 0.3333, 0.6667, 0.493], ["Ga", 0.3333, 0.1667, 0.493], ["Ga", 0.5, 0.5, 0.493], ["Ga", 0.6667, 0.8333, 0.493], ["Ga", 0.5, 0.0, 0.493], ["Ga", 0.6667, 0.3333, 0.493], ["Ga", 0.8333, 0.6667, 0.493], ["Ga", 0.8333, 0.1667, 0.493], ["N", 0.1667, 0.6667, 0.4792], ["N", 0.3333, 1.0, 0.4792], ["N", 0.1667, 0.1667, 0.4792], ["N", 0.3333, 0.5, 0.4792], ["N", 0.5, 0.8333, 0.4792], ["N", 0.5, 0.3333, 0.4792], ["N", 0.6667, 0.6667, 0.4792], ["N", 0.8333, 1.0, 0.4792], ["N", 0.6667, 0.1667, 0.4792], ["N", 0.8333, 0.5, 0.4792], ["N", 0.0, 0.8333, 0.4792], ["N", 1.0, 0.3333, 0.4792], ["Ga", 0.1667, 0.6667, 0.437], ["Ga", 0.3333, 1.0, 0.437], ["Ga", 0.1667, 0.1667, 0.437], ["Ga", 0.3333, 0.5, 0.437], ["Ga", 0.5, 0.8333, 0.437], ["Ga", 0.5, 0.3333, 0.437], ["Ga", 0.6667, 0.6667, 0.437], ["Ga", 0.8333, 1.0, 0.437], ["Ga", 0.6667, 0.1667, 0.437], ["Ga", 0.8333, 0.5, 0.437], ["Ga", 0.0, 0.8333, 0.437], ["Ga", 1.0, 0.3333, 0.437], ["N", 0.0, 0.5, 0.4232], ["N", 0.1667, 0.8333, 0.4232], ["N", 0.0, 0.0, 0.4232], ["N", 0.1667, 0.3333, 0.4232], ["N", 0.3333, 0.6667, 0.4232], ["N", 0.3333, 0.1667, 0.4232], ["N", 0.5, 0.5, 0.4232], ["N", 0.6667, 0.8333, 0.4232], ["N", 0.5, 0.0, 0.4232], ["N", 0.6667, 0.3333, 0.4232], ["N", 0.8333, 0.6667, 0.4232], ["N", 0.8333, 0.1667, 0.4232], ["Ga", 0.0, 0.5, 0.381], ["Ga", 0.1667, 0.8333, 0.381], ["Ga", 0.0, 0.0, 0.381], ["Ga", 0.1667, 0.3333, 0.381], ["Ga", 0.3333, 0.6667, 0.381], ["Ga", 0.3333, 0.1667, 0.381], ["Ga", 0.5, 0.5, 0.381], ["Ga", 0.6667, 0.8333, 0.381], ["Ga", 0.5, 0.0, 0.381], ["Ga", 0.6667, 0.3333, 0.381], ["Ga", 0.8333, 0.6667, 0.381], ["Ga", 0.8333, 0.1667, 0.381], ["N", 0.1667, 0.6667, 0.3672], ["N", 0.3333, 1.0, 0.3672], ["N", 0.1667, 0.1667, 0.3672], ["N", 0.3333, 0.5, 0.3672], ["N", 0.5, 0.8333, 0.3672], ["N", 0.5, 0.3333, 0.3672], ["N", 0.6667, 0.6667, 0.3672], ["N", 0.8333, 1.0, 0.3672], ["N", 0.6667, 0.1667, 0.3672], ["N", 0.8333, 0.5, 0.3672], ["N", 0.0, 0.8333, 0.3672], ["N", 1.0, 0.3333, 0.3672], ["H", 0.3333, 1.0, 0.3452], ["H", 0.1667, 0.1667, 0.3452], ["H", 0.3333, 0.5, 0.3452], ["H", 0.5, 0.8333, 0.3452], ["H", 0.6667, 0.6667, 0.3452], ["H", 0.6667, 0.1667, 0.3452], ["H", 0.8333, 0.5, 0.3452], ["H", 0.0, 0.8333, 0.3452], ["H", 1.0, 0.3333, 0.3452], ["Ga", 0.0031, 0.5058, 0.9979], ["Ga", 0.1591, 0.8316, 0.9997], ["Ga", 0.9964, 0.9971, 0.9969], ["Ga", 0.1676, 0.3361, 0.0078], ["Ga", 0.3323, 0.6722, 0.9981], ["Ga", 0.3345, 0.1691, 0.0078], ["Ga", 0.4975, 0.4979, 0.9976], ["Ga", 0.6647, 0.834, 0.998], ["Ga", 0.504, 0.0041, 0.0005], ["Ga", 0.6704, 0.3359, 0.9991], ["Ga", 0.829, 0.6674, 0.9994], ["Ga", 0.8361, 0.1668, 0.0002], ["N", 0.168, 0.6703, 0.0138], ["N", 0.3314, 0.9994, 0.0134], ["N", 0.166, 0.1673, 0.0146], ["N", 0.3333, 0.5053, 0.0137], ["N", 0.4993, 0.8346, 0.0133], ["N", 0.5028, 0.3342, 0.0144], ["N", 0.6618, 0.6666, 0.0132], ["N", 0.8314, 0.999, 0.0134], ["N", 0.6703, 0.17, 0.0139], ["N", 0.8342, 0.5021, 0.0135], ["N", 0.9963, 0.8331, 0.0141], ["N", 0.0001, 0.3356, 0.014], ["Ga", 0.1669, 0.6667, 0.0555], ["Ga", 0.3329, 0.9974, 0.0566], ["Ga", 0.1644, 0.1646, 0.0576], ["Ga", 0.336, 0.5033, 0.0563], ["Ga", 0.5006, 0.8329, 0.0554], ["Ga", 0.503, 0.3359, 0.0567], ["Ga", 0.6669, 0.6676, 0.0552], ["Ga", 0.8326, 0.999, 0.0553], ["Ga", 0.6674, 0.1675, 0.0559], ["Ga", 0.8339, 0.501, 0.0554], ["Ga", 0.9991, 0.8329, 0.0556], ["Ga", 0.9978, 0.3339, 0.0567], ["N", 0.0, 0.5, 0.0698], ["N", 0.1667, 0.8333, 0.0698], ["N", 0.0, 0.0, 0.0698], ["N", 0.1667, 0.3333, 0.0698], ["N", 0.3333, 0.6667, 0.0698], ["N", 0.3333, 0.1667, 0.0698], ["N", 0.5, 0.5, 0.0698], ["N", 0.6667, 0.8333, 0.0698], ["N", 0.5, 0.0, 0.0698], ["N", 0.6667, 0.3333, 0.0698], ["N", 0.8333, 0.6667, 0.0698], ["N", 0.8333, 0.1667, 0.0698], ["Ga", 0.0, 0.5, 0.112], ["Ga", 0.1667, 0.8333, 0.112], ["Ga", 0.0, 0.0, 0.112], ["Ga", 0.1667, 0.3333, 0.112], ["Ga", 0.3333, 0.6667, 0.112], ["Ga", 0.3333, 0.1667, 0.112], ["Ga", 0.5, 0.5, 0.112], ["Ga", 0.6667, 0.8333, 0.112], ["Ga", 0.5, 0.0, 0.112], ["Ga", 0.6667, 0.3333, 0.112], ["Ga", 0.8333, 0.6667, 0.112], ["Ga", 0.8333, 0.1667, 0.112], ["N", 0.1667, 0.6667, 0.1258], ["N", 0.3333, 1.0, 0.1258], ["N", 0.1667, 0.1667, 0.1258], ["N", 0.3333, 0.5, 0.1258], ["N", 0.5, 0.8333, 0.1258], ["N", 0.5, 0.3333, 0.1258], ["N", 0.6667, 0.6667, 0.1258], ["N", 0.8333, 1.0, 0.1258], ["N", 0.6667, 0.1667, 0.1258], ["N", 0.8333, 0.5, 0.1258], ["N", 0.0, 0.8333, 0.1258], ["N", 1.0, 0.3333, 0.1258], ["Ga", 0.1667, 0.6667, 0.168], ["Ga", 0.3333, 1.0, 0.168], ["Ga", 0.1667, 0.1667, 0.168], ["Ga", 0.3333, 0.5, 0.168], ["Ga", 0.5, 0.8333, 0.168], ["Ga", 0.5, 0.3333, 0.168], ["Ga", 0.6667, 0.6667, 0.168], ["Ga", 0.8333, 1.0, 0.168], ["Ga", 0.6667, 0.1667, 0.168], ["Ga", 0.8333, 0.5, 0.168], ["Ga", 0.0, 0.8333, 0.168], ["Ga", 1.0, 0.3333, 0.168], ["N", 0.0, 0.5, 0.1818], ["N", 0.1667, 0.8333, 0.1818], ["N", 0.0, 0.0, 0.1818], ["N", 0.1667, 0.3333, 0.1818], ["N", 0.3333, 0.6667, 0.1818], ["N", 0.3333, 0.1667, 0.1818], ["N", 0.5, 0.5, 0.1818], ["N", 0.6667, 0.8333, 0.1818], ["N", 0.5, 0.0, 0.1818], ["N", 0.6667, 0.3333, 0.1818], ["N", 0.8333, 0.6667, 0.1818], ["N", 0.8333, 0.1667, 0.1818], ["Ga", 0.0, 0.5, 0.224], ["Ga", 0.1667, 0.8333, 0.224], ["Ga", 0.0, 0.0, 0.224], ["Ga", 0.1667, 0.3333, 0.224], ["Ga", 0.3333, 0.6667, 0.224], ["Ga", 0.3333, 0.1667, 0.224], ["Ga", 0.5, 0.5, 0.224], ["Ga", 0.6667, 0.8333, 0.224], ["Ga", 0.5, 0.0, 0.224], ["Ga", 0.6667, 0.3333, 0.224], ["Ga", 0.8333, 0.6667, 0.224], ["Ga", 0.8333, 0.1667, 0.224], ["N", 0.1667, 0.6667, 0.2378], ["N", 0.3333, 1.0, 0.2378], ["N", 0.1667, 0.1667, 0.2378], ["N", 0.3333, 0.5, 0.2378], ["N", 0.5, 0.8333, 0.2378], ["N", 0.5, 0.3333, 0.2378], ["N", 0.6667, 0.6667, 0.2378], ["N", 0.8333, 1.0, 0.2378], ["N", 0.6667, 0.1667, 0.2378], ["N", 0.8333, 0.5, 0.2378], ["N", 0.0, 0.8333, 0.2378], ["N", 1.0, 0.3333, 0.2378], ["H", 0.3333, 1.0, 0.2598], ["H", 0.1667, 0.1667, 0.2598], ["H", 0.3333, 0.5, 0.2598], ["H", 0.5, 0.8333, 0.2598], ["H", 0.6667, 0.6667, 0.2598], ["H", 0.6667, 0.1667, 0.2598], ["H", 0.8333, 0.5, 0.2598], ["H", 0.0, 0.8333, 0.2598], ["H", 1.0, 0.3333, 0.2598], ["O", 0.6759, 0.678, 0.9071], ["O", 0.5217, 0.8618, 0.7439], ["Mg", 0.9646, 0.477, 0.8796], ["O", 0.3263, 0.8476, 0.6966], ["O", 0.6741, 0.1711, 0.7495], ["O", 0.8352, 0.332, 0.6958], ["Mg", 0.6589, 0.4971, 0.7755], ["Hf", 0.6529, 0.9984, 0.7732], ["Mg", 0.653, 0.1683, 0.8302], ["O", 0.8362, 0.5021, 0.9096], ["N", 0.8422, 0.6707, 0.8042], ["N", 0.9981, 0.8401, 0.7482], ["O", 0.1693, 0.8305, 0.6458], ["Mg", 0.3224, 0.0034, 0.8235], ["Mg", 0.9811, 0.6641, 0.9424], ["N", 0.0098, 0.5045, 0.958], ["Mg", 0.509, 0.344, 0.6615], ["Mg", 0.1508, 0.9807, 0.934], ["Mg", 0.8333, 0.6601, 0.8852], ["Hf", 0.1734, 0.5175, 0.7758], ["O", 0.1465, 0.3293, 0.8023], ["N", 0.8357, 0.5049, 0.7471], ["Mg", 0.6822, 0.6578, 0.8297], ["N", 0.0024, 0.3496, 0.7484], ["O", 0.156, 0.8293, 0.9596], ["Mg", 0.1702, 0.6827, 0.8272], ["N", 0.3414, 0.3443, 0.8539], ["O", 0.8449, 0.8392, 0.8539], ["Mg", 0.4954, 0.8112, 0.662], ["O", 0.0015, 0.8341, 0.9053], ["Mg", 0.4863, 0.1954, 0.7732], ["Mg", 0.8265, 0.8347, 0.9382], ["O", 0.4997, 0.5036, 0.6447], ["Mg", 0.9741, 0.3054, 0.8263], ["Mg", 0.4949, 0.8331, 0.8302], ["O", 0.8482, 0.9978, 0.9052], ["Mg", 0.8334, 0.5098, 0.6624], ["O", 0.5198, 0.9955, 0.6467], ["Hf", 0.8327, 0.3618, 0.7758], ["O", 0.6574, 0.8387, 0.9569], ["Mg", 0.4929, 0.6485, 0.9399], ["N", 0.163, 0.4967, 0.6943], ["Mg", 0.1818, 0.0246, 0.7671], ["O", 0.3288, 0.6658, 0.6435], ["Mg", 0.5193, 0.1669, 0.9334], ["N", 0.3359, 0.9867, 0.9096], ["Mg", 0.6583, 0.6678, 0.6651], ["N", 0.3522, 0.1632, 0.6478], ["O", 0.5204, 0.348, 0.7442], ["Mg", 0.3702, 0.6676, 0.8779], ["Mg", 0.1724, 0.668, 0.6637], ["O", 0.8321, 0.8308, 0.6982], ["O", 0.0187, 0.6639, 0.8599], ["N", 0.8293, 0.3251, 0.8532], ["Mg", 0.818, 0.7949, 0.7764], ["O", 0.3213, 0.7943, 0.8572], ["Mg", 0.3517, 0.3471, 0.9286], ["N", 0.3366, 0.5212, 0.9072], ["Mg", 0.1971, 0.1914, 0.6592], ["Mg", 0.4704, 0.0017, 0.7217], ["Mg", 0.6663, 0.1847, 0.6631], ["O", 0.6691, 0.6674, 0.7478], ["Mg", 0.1849, 0.339, 0.8845], ["O", 0.3372, 0.6849, 0.9575], ["O", 0.1593, 0.9877, 0.8541], ["O", 0.5071, 0.0117, 0.9609], ["Hf", 0.016, 0.0107, 0.8806], ["O", 0.3392, 0.523, 0.7491], ["Mg", 0.6672, 0.3329, 0.8819], ["Mg", 0.6591, 0.8163, 0.7202], ["Mg", 0.8372, 0.9961, 0.6554], ["O", 0.6719, 0.3327, 0.9591], ["Mg", 0.3456, 0.6787, 0.7189], ["Mg", 0.9988, 0.8066, 0.8314], ["Mg", 0.9931, 0.1499, 0.9334], ["Mg", 0.3443, 0.1734, 0.881], ["O", 0.336, 0.3365, 0.6969], ["N", 0.0049, 0.4974, 0.802], ["Hf", 0.8451, 0.6729, 0.7214], ["O", 0.5208, 0.6729, 0.8536], ["O", 0.3129, 0.1469, 0.7993], ["Mg", 0.6572, 0.4931, 0.9389], ["Mg", 0.1828, 0.8461, 0.8805], ["Mg", 0.9984, 0.8296, 0.6599], ["Mg", 0.5038, 0.5078, 0.7189], ["Mg", 0.0107, 0.6872, 0.7779], ["Mg", 0.3369, 0.5095, 0.6662], ["O", 0.1251, 0.1546, 0.7433], ["Mg", 0.509, 0.0224, 0.8815], ["O", 0.5278, 0.5231, 0.8023], ["O", 0.6681, 0.8331, 0.644], ["N", 0.6619, 0.3306, 0.8002], ["Mg", 0.0108, 0.3555, 0.6614], ["N", 0.4801, 0.4764, 0.9587], ["Mg", 0.8145, 0.1626, 0.8808], ["N", 0.0084, 0.0071, 0.958], ["Mg", 0.1778, 0.5136, 0.9347], ["N", 0.008, 0.3438, 0.907], ["O", 0.8458, 0.1752, 0.9598], ["O", 0.6806, 0.8491, 0.7962], ["N", 0.0183, 0.0139, 0.6497], ["Mg", 0.6905, 0.8353, 0.8794], ["Mg", 0.0137, 0.1996, 0.7711], ["O", 0.8384, 0.1493, 0.7974], ["Hf", 0.8518, 0.3379, 0.9347], ["O", 0.8202, 0.6659, 0.9593], ["Mg", 0.8267, 0.4935, 0.829], ["Mg", 0.1816, 0.8289, 0.7264], ["N", 0.5051, 0.6769, 0.6944], ["Mg", 0.6748, 0.02, 0.941], ["Mg", 0.2017, 0.3581, 0.7231], ["N", 0.1609, 0.6559, 0.748], ["Mg", 0.5004, 0.6495, 0.775], ["O", 0.9955, 0.6698, 0.6954], ["O", 0.9984, 0.5112, 0.6444], ["Mg", 0.8342, 0.1963, 0.724], ["O", 0.1596, 0.8327, 0.8062], ["Mg", 0.672, 0.3463, 0.7182], ["O", 0.6755, 0.5031, 0.8576], ["Mg", 0.3764, 0.2043, 0.7178], ["Mg", 0.3345, 0.8614, 0.9437], ["O", 0.5292, 0.1714, 0.6969], ["O", 0.1711, 0.3437, 0.6448], ["Mg", 0.8078, 0.9936, 0.8301], ["O", 0.4867, 0.1592, 0.8531], ["N", 0.6532, 0.984, 0.8571], ["N", 0.1685, 0.1639, 0.9067], ["O", 0.5062, 0.3296, 0.9079], ["O", 0.5174, 0.0017, 0.802], ["Mg", 0.5097, 0.5064, 0.8808], ["Mg", 0.1981, 0.2047, 0.826], ["Hf", 0.0194, 0.506, 0.7192], ["N", 0.6769, 0.1697, 0.9103], ["O", 0.682, 0.5142, 0.695], ["O", 0.8361, 0.1721, 0.6479], ["O", 0.33, 0.0336, 0.7422], ["Mg", 0.5066, 0.3396, 0.8288], ["O", 0.9986, 0.1402, 0.8488], ["O", 0.8283, 0.6699, 0.6447], ["Mg", 0.9683, 0.9855, 0.7249], ["Mg", 0.3493, 0.9904, 0.6621], ["Mg", 0.3691, 0.4988, 0.8254], ["O", 0.3331, 0.6435, 0.806], ["O", 0.6763, 0.3467, 0.6444], ["O", 0.8135, 0.0169, 0.7394]]}, "structure_after_r2scan": {"lattice_angstrom": [[9.567, 5.524, 0.0], [-9.567, 5.524, 0.0], [0.0, 0.0, 46.377]], "sites_fractional": [["Ga", 0.9999, 0.5029, 0.6041], ["Ga", 0.1686, 0.8334, 0.6051], ["Ga", 0.0104, 0.0055, 0.6083], ["Ga", 0.1695, 0.3341, 0.6043], ["Ga", 0.3317, 0.6648, 0.6038], ["Ga", 0.3381, 0.1643, 0.6077], ["Ga", 0.4989, 0.4986, 0.6047], ["Ga", 0.6664, 0.831, 0.6037], ["Ga", 0.5034, 0.998, 0.6057], ["Ga", 0.667, 0.3354, 0.6041], ["Ga", 0.832, 0.6675, 0.6044], ["Ga", 0.8348, 0.1684, 0.6054], ["N", 0.1664, 0.667, 0.5906], ["N", 0.3369, 0.9975, 0.5915], ["N", 0.1716, 0.1681, 0.5914], ["N", 0.3341, 0.5003, 0.5905], ["N", 0.5006, 0.8323, 0.5909], ["N", 0.5007, 0.3333, 0.5909], ["N", 0.6658, 0.6655, 0.5906], ["N", 0.8373, 0.0017, 0.5926], ["N", 0.6681, 0.167, 0.5918], ["N", 0.8336, 0.5017, 0.5907], ["N", 0.0017, 0.8352, 0.592], ["N", 0.0003, 0.3343, 0.5916], ["Ga", 0.1667, 0.6672, 0.5489], ["Ga", 0.3339, 0.0002, 0.5496], ["Ga", 0.1675, 0.1663, 0.5497], ["Ga", 0.3336, 0.4999, 0.5488], ["Ga", 0.5, 0.8336, 0.5489], ["Ga", 0.4992, 0.3328, 0.5493], ["Ga", 0.6663, 0.6661, 0.5488], ["Ga", 0.835, 0.0006, 0.5498], ["Ga", 0.6667, 0.1665, 0.5493], ["Ga", 0.8332, 0.5004, 0.5488], ["Ga", 0.0005, 0.8344, 0.5497], ["Ga", 0.0002, 0.3334, 0.5492], ["N", 0.0, 0.5, 0.5352], ["N", 0.1667, 0.8333, 0.5352], ["N", 0.0, 0.0, 0.5352], ["N", 0.1667, 0.3333, 0.5352], ["N", 0.3333, 0.6667, 0.5352], ["N", 0.3333, 0.1667, 0.5352], ["N", 0.5, 0.5, 0.5352], ["N", 0.6667, 0.8333, 0.5352], ["N", 0.5, 0.0, 0.5352], ["N", 0.6667, 0.3333, 0.5352], ["N", 0.8333, 0.6667, 0.5352], ["N", 0.8333, 0.1667, 0.5352], ["Ga", 0.0, 0.5, 0.493], ["Ga", 0.1667, 0.8333, 0.493], ["Ga", 0.0, 0.0, 0.493], ["Ga", 0.1667, 0.3333, 0.493], ["Ga", 0.3333, 0.6667, 0.493], ["Ga", 0.3333, 0.1667, 0.493], ["Ga", 0.5, 0.5, 0.493], ["Ga", 0.6667, 0.8333, 0.493], ["Ga", 0.5, 0.0, 0.493], ["Ga", 0.6667, 0.3333, 0.493], ["Ga", 0.8333, 0.6667, 0.493], ["Ga", 0.8333, 0.1667, 0.493], ["N", 0.1667, 0.6667, 0.4792], ["N", 0.3333, 1.0, 0.4792], ["N", 0.1667, 0.1667, 0.4792], ["N", 0.3333, 0.5, 0.4792], ["N", 0.5, 0.8333, 0.4792], ["N", 0.5, 0.3333, 0.4792], ["N", 0.6667, 0.6667, 0.4792], ["N", 0.8333, 1.0, 0.4792], ["N", 0.6667, 0.1667, 0.4792], ["N", 0.8333, 0.5, 0.4792], ["N", 0.0, 0.8333, 0.4792], ["N", 1.0, 0.3333, 0.4792], ["Ga", 0.1667, 0.6667, 0.437], ["Ga", 0.3333, 1.0, 0.437], ["Ga", 0.1667, 0.1667, 0.437], ["Ga", 0.3333, 0.5, 0.437], ["Ga", 0.5, 0.8333, 0.437], ["Ga", 0.5, 0.3333, 0.437], ["Ga", 0.6667, 0.6667, 0.437], ["Ga", 0.8333, 1.0, 0.437], ["Ga", 0.6667, 0.1667, 0.437], ["Ga", 0.8333, 0.5, 0.437], ["Ga", 0.0, 0.8333, 0.437], ["Ga", 1.0, 0.3333, 0.437], ["N", 0.0, 0.5, 0.4232], ["N", 0.1667, 0.8333, 0.4232], ["N", 0.0, 0.0, 0.4232], ["N", 0.1667, 0.3333, 0.4232], ["N", 0.3333, 0.6667, 0.4232], ["N", 0.3333, 0.1667, 0.4232], ["N", 0.5, 0.5, 0.4232], ["N", 0.6667, 0.8333, 0.4232], ["N", 0.5, 0.0, 0.4232], ["N", 0.6667, 0.3333, 0.4232], ["N", 0.8333, 0.6667, 0.4232], ["N", 0.8333, 0.1667, 0.4232], ["Ga", 0.0, 0.5, 0.381], ["Ga", 0.1667, 0.8333, 0.381], ["Ga", 0.0, 0.0, 0.381], ["Ga", 0.1667, 0.3333, 0.381], ["Ga", 0.3333, 0.6667, 0.381], ["Ga", 0.3333, 0.1667, 0.381], ["Ga", 0.5, 0.5, 0.381], ["Ga", 0.6667, 0.8333, 0.381], ["Ga", 0.5, 0.0, 0.381], ["Ga", 0.6667, 0.3333, 0.381], ["Ga", 0.8333, 0.6667, 0.381], ["Ga", 0.8333, 0.1667, 0.381], ["N", 0.1667, 0.6667, 0.3672], ["N", 0.3333, 1.0, 0.3672], ["N", 0.1667, 0.1667, 0.3672], ["N", 0.3333, 0.5, 0.3672], ["N", 0.5, 0.8333, 0.3672], ["N", 0.5, 0.3333, 0.3672], ["N", 0.6667, 0.6667, 0.3672], ["N", 0.8333, 1.0, 0.3672], ["N", 0.6667, 0.1667, 0.3672], ["N", 0.8333, 0.5, 0.3672], ["N", 0.0, 0.8333, 0.3672], ["N", 1.0, 0.3333, 0.3672], ["H", 0.3333, 1.0, 0.3452], ["H", 0.1667, 0.1667, 0.3452], ["H", 0.3333, 0.5, 0.3452], ["H", 0.5, 0.8333, 0.3452], ["H", 0.6667, 0.6667, 0.3452], ["H", 0.6667, 0.1667, 0.3452], ["H", 0.8333, 0.5, 0.3452], ["H", 0.0, 0.8333, 0.3452], ["H", 1.0, 0.3333, 0.3452], ["Ga", 0.0021, 0.5042, 0.9973], ["Ga", 0.158, 0.8299, 0.9996], ["Ga", 0.995, 0.995, 0.9965], ["Ga", 0.1673, 0.3352, 0.0073], ["Ga", 0.331, 0.6702, 0.9978], ["Ga", 0.3338, 0.1684, 0.0073], ["Ga", 0.4964, 0.4956, 0.9976], ["Ga", 0.6633, 0.8319, 0.9979], ["Ga", 0.5026, 0.0022, 0.0006], ["Ga", 0.6692, 0.3336, 0.999], ["Ga", 0.828, 0.6653, 0.9992], ["Ga", 0.8352, 0.1649, 0.0001], ["N", 0.1671, 0.6686, 0.0137], ["N", 0.3305, 0.9982, 0.0134], ["N", 0.1646, 0.1656, 0.0144], ["N", 0.333, 0.5044, 0.0137], ["N", 0.4984, 0.8329, 0.0132], ["N", 0.5028, 0.3329, 0.0145], ["N", 0.6615, 0.6654, 0.013], ["N", 0.8302, 0.9972, 0.0133], ["N", 0.6693, 0.1681, 0.0138], ["N", 0.8333, 0.5004, 0.0133], ["N", 0.9953, 0.8312, 0.014], ["N", 0.9991, 0.3341, 0.0138], ["Ga", 0.1668, 0.6665, 0.0553], ["Ga", 0.3327, 0.9974, 0.0564], ["Ga", 0.1643, 0.1646, 0.0573], ["Ga", 0.3357, 0.5033, 0.0562], ["Ga", 0.5004, 0.8326, 0.0553], ["Ga", 0.503, 0.3357, 0.0565], ["Ga", 0.6668, 0.6675, 0.055], ["Ga", 0.8323, 0.9987, 0.0552], ["Ga", 0.6673, 0.1674, 0.0557], ["Ga", 0.8338, 0.5008, 0.0552], ["Ga", 0.9988, 0.8326, 0.0554], ["Ga", 0.9977, 0.3339, 0.0564], ["N", 0.0, 0.5, 0.0698], ["N", 0.1667, 0.8333, 0.0698], ["N", 0.0, 0.0, 0.0698], ["N", 0.1667, 0.3333, 0.0698], ["N", 0.3333, 0.6667, 0.0698], ["N", 0.3333, 0.1667, 0.0698], ["N", 0.5, 0.5, 0.0698], ["N", 0.6667, 0.8333, 0.0698], ["N", 0.5, 0.0, 0.0698], ["N", 0.6667, 0.3333, 0.0698], ["N", 0.8333, 0.6667, 0.0698], ["N", 0.8333, 0.1667, 0.0698], ["Ga", 0.0, 0.5, 0.112], ["Ga", 0.1667, 0.8333, 0.112], ["Ga", 0.0, 0.0, 0.112], ["Ga", 0.1667, 0.3333, 0.112], ["Ga", 0.3333, 0.6667, 0.112], ["Ga", 0.3333, 0.1667, 0.112], ["Ga", 0.5, 0.5, 0.112], ["Ga", 0.6667, 0.8333, 0.112], ["Ga", 0.5, 0.0, 0.112], ["Ga", 0.6667, 0.3333, 0.112], ["Ga", 0.8333, 0.6667, 0.112], ["Ga", 0.8333, 0.1667, 0.112], ["N", 0.1667, 0.6667, 0.1258], ["N", 0.3333, 1.0, 0.1258], ["N", 0.1667, 0.1667, 0.1258], ["N", 0.3333, 0.5, 0.1258], ["N", 0.5, 0.8333, 0.1258], ["N", 0.5, 0.3333, 0.1258], ["N", 0.6667, 0.6667, 0.1258], ["N", 0.8333, 1.0, 0.1258], ["N", 0.6667, 0.1667, 0.1258], ["N", 0.8333, 0.5, 0.1258], ["N", 0.0, 0.8333, 0.1258], ["N", 1.0, 0.3333, 0.1258], ["Ga", 0.1667, 0.6667, 0.168], ["Ga", 0.3333, 1.0, 0.168], ["Ga", 0.1667, 0.1667, 0.168], ["Ga", 0.3333, 0.5, 0.168], ["Ga", 0.5, 0.8333, 0.168], ["Ga", 0.5, 0.3333, 0.168], ["Ga", 0.6667, 0.6667, 0.168], ["Ga", 0.8333, 1.0, 0.168], ["Ga", 0.6667, 0.1667, 0.168], ["Ga", 0.8333, 0.5, 0.168], ["Ga", 0.0, 0.8333, 0.168], ["Ga", 1.0, 0.3333, 0.168], ["N", 0.0, 0.5, 0.1818], ["N", 0.1667, 0.8333, 0.1818], ["N", 0.0, 0.0, 0.1818], ["N", 0.1667, 0.3333, 0.1818], ["N", 0.3333, 0.6667, 0.1818], ["N", 0.3333, 0.1667, 0.1818], ["N", 0.5, 0.5, 0.1818], ["N", 0.6667, 0.8333, 0.1818], ["N", 0.5, 0.0, 0.1818], ["N", 0.6667, 0.3333, 0.1818], ["N", 0.8333, 0.6667, 0.1818], ["N", 0.8333, 0.1667, 0.1818], ["Ga", 0.0, 0.5, 0.224], ["Ga", 0.1667, 0.8333, 0.224], ["Ga", 0.0, 0.0, 0.224], ["Ga", 0.1667, 0.3333, 0.224], ["Ga", 0.3333, 0.6667, 0.224], ["Ga", 0.3333, 0.1667, 0.224], ["Ga", 0.5, 0.5, 0.224], ["Ga", 0.6667, 0.8333, 0.224], ["Ga", 0.5, 0.0, 0.224], ["Ga", 0.6667, 0.3333, 0.224], ["Ga", 0.8333, 0.6667, 0.224], ["Ga", 0.8333, 0.1667, 0.224], ["N", 0.1667, 0.6667, 0.2378], ["N", 0.3333, 1.0, 0.2378], ["N", 0.1667, 0.1667, 0.2378], ["N", 0.3333, 0.5, 0.2378], ["N", 0.5, 0.8333, 0.2378], ["N", 0.5, 0.3333, 0.2378], ["N", 0.6667, 0.6667, 0.2378], ["N", 0.8333, 1.0, 0.2378], ["N", 0.6667, 0.1667, 0.2378], ["N", 0.8333, 0.5, 0.2378], ["N", 0.0, 0.8333, 0.2378], ["N", 1.0, 0.3333, 0.2378], ["H", 0.3333, 1.0, 0.2598], ["H", 0.1667, 0.1667, 0.2598], ["H", 0.3333, 0.5, 0.2598], ["H", 0.5, 0.8333, 0.2598], ["H", 0.6667, 0.6667, 0.2598], ["H", 0.6667, 0.1667, 0.2598], ["H", 0.8333, 0.5, 0.2598], ["H", 0.0, 0.8333, 0.2598], ["H", 1.0, 0.3333, 0.2598], ["O", 0.6699, 0.6677, 0.9073], ["O", 0.5157, 0.8537, 0.7437], ["Mg", 0.9576, 0.4653, 0.8795], ["O", 0.3198, 0.8404, 0.6965], ["O", 0.6668, 0.1614, 0.7494], ["O", 0.8282, 0.321, 0.6957], ["Mg", 0.6528, 0.4873, 0.7755], ["Hf", 0.6448, 0.9887, 0.7734], ["Mg", 0.6452, 0.1588, 0.83], ["O", 0.8293, 0.4918, 0.9093], ["N", 0.8361, 0.66, 0.8041], ["N", 0.9922, 0.8305, 0.748], ["O", 0.1666, 0.8272, 0.6456], ["Mg", 0.3134, 0.9927, 0.8235], ["Mg", 0.9793, 0.6622, 0.9419], ["N", 0.0083, 0.5016, 0.9573], ["Mg", 0.5081, 0.3419, 0.6618], ["Mg", 0.1473, 0.975, 0.9338], ["Mg", 0.8286, 0.6513, 0.885], ["Hf", 0.1685, 0.5086, 0.7759], ["O", 0.1372, 0.3183, 0.8016], ["N", 0.8279, 0.4939, 0.7468], ["Mg", 0.6776, 0.6478, 0.8299], ["N", 0.9959, 0.3402, 0.7483], ["O", 0.1537, 0.826, 0.9596], ["Mg", 0.1618, 0.6708, 0.8275], ["N", 0.3362, 0.3356, 0.8537], ["O", 0.8387, 0.8254, 0.8546], ["Mg", 0.492, 0.806, 0.6624], ["O", 0.9971, 0.8234, 0.9057], ["Mg", 0.4772, 0.1868, 0.7732], ["Mg", 0.8224, 0.8285, 0.9381], ["O", 0.4969, 0.5001, 0.6446], ["Mg", 0.967, 0.2951, 0.8259], ["Mg", 0.4867, 0.8229, 0.8301], ["O", 0.8436, 0.9889, 0.9048], ["Mg", 0.8307, 0.5059, 0.6624], ["O", 0.5174, 0.9913, 0.6466], ["Hf", 0.8256, 0.3519, 0.7759], ["O", 0.654, 0.8332, 0.9569], ["Mg", 0.4895, 0.6418, 0.9398], ["N", 0.1588, 0.4892, 0.6939], ["Mg", 0.1737, 0.0166, 0.7666], ["O", 0.3255, 0.6625, 0.6434], ["Mg", 0.5152, 0.1606, 0.9333], ["N", 0.3319, 0.9794, 0.9093], ["Mg", 0.6551, 0.6636, 0.6655], ["N", 0.3508, 0.1606, 0.6475], ["O", 0.5132, 0.3385, 0.744], ["Mg", 0.3679, 0.6605, 0.8783], ["Mg", 0.1692, 0.6648, 0.6642], ["O", 0.8242, 0.819, 0.698], ["O", 0.0115, 0.6522, 0.8599], ["N", 0.8227, 0.3138, 0.8529], ["Mg", 0.8137, 0.7857, 0.7765], ["O", 0.3136, 0.7818, 0.8575], ["Mg", 0.3475, 0.3394, 0.9285], ["N", 0.3329, 0.5135, 0.9072], ["Mg", 0.1955, 0.1887, 0.6594], ["Mg", 0.4649, 0.9935, 0.7218], ["Mg", 0.6649, 0.1808, 0.6633], ["O", 0.6633, 0.658, 0.748], ["Mg", 0.1816, 0.3313, 0.8846], ["O", 0.3343, 0.6797, 0.9572], ["O", 0.1543, 0.9754, 0.8545], ["O", 0.5033, 0.007, 0.961], ["Hf", 0.0116, 0.001, 0.8803], ["O", 0.3338, 0.514, 0.7491], ["Mg", 0.6617, 0.3238, 0.8818], ["Mg", 0.6527, 0.8074, 0.7205], ["Mg", 0.834, 0.9933, 0.6551], ["O", 0.6686, 0.3275, 0.959], ["Mg", 0.3397, 0.671, 0.7193], ["Mg", 0.9924, 0.7952, 0.8315], ["Mg", 0.9893, 0.1439, 0.9328], ["Mg", 0.3379, 0.1636, 0.8809], ["O", 0.3293, 0.3285, 0.6968], ["N", 0.999, 0.4885, 0.802], ["Hf", 0.8371, 0.661, 0.7213], ["O", 0.5157, 0.6626, 0.8537], ["O", 0.3025, 0.1353, 0.7991], ["Mg", 0.6535, 0.4871, 0.9387], ["Mg", 0.1778, 0.8356, 0.8807], ["Mg", 0.9945, 0.8246, 0.6601], ["Mg", 0.4961, 0.4992, 0.7194], ["Mg", 0.0062, 0.6779, 0.7779], ["Mg", 0.3328, 0.5052, 0.6663], ["O", 0.1168, 0.1439, 0.7427], ["Mg", 0.5045, 0.0141, 0.8816], ["O", 0.523, 0.5138, 0.8025], ["O", 0.665, 0.8292, 0.6439], ["N", 0.6533, 0.32, 0.8], ["Mg", 0.0089, 0.3513, 0.6611], ["N", 0.4747, 0.4678, 0.9588], ["Mg", 0.8074, 0.1515, 0.8808], ["N", 0.0046, 0.0017, 0.9576], ["Mg", 0.1746, 0.5074, 0.9346], ["N", 0.0046, 0.3357, 0.9069], ["O", 0.8421, 0.1696, 0.9597], ["O", 0.6754, 0.8405, 0.7961], ["N", 0.016, 0.0104, 0.6499], ["Mg", 0.6851, 0.825, 0.8795], ["Mg", 0.0059, 0.1889, 0.7707], ["O", 0.8299, 0.1399, 0.7971], ["Hf", 0.8472, 0.3312, 0.9346], ["O", 0.817, 0.6605, 0.9591], ["Mg", 0.8217, 0.4841, 0.829], ["Mg", 0.1763, 0.8206, 0.727], ["N", 0.4994, 0.6694, 0.6943], ["Mg", 0.6706, 0.0142, 0.9412], ["Mg", 0.1946, 0.3496, 0.7231], ["N", 0.1558, 0.6464, 0.7479], ["Mg", 0.4953, 0.6395, 0.7753], ["O", 0.9876, 0.6579, 0.6952], ["O", 0.9957, 0.5074, 0.6442], ["Mg", 0.8278, 0.1874, 0.7243], ["O", 0.1528, 0.821, 0.8065], ["Mg", 0.6655, 0.3358, 0.7185], ["O", 0.6697, 0.4928, 0.8575], ["Mg", 0.3711, 0.1962, 0.7175], ["Mg", 0.3313, 0.8564, 0.9437], ["O", 0.5228, 0.1622, 0.6965], ["O", 0.1692, 0.34, 0.6443], ["Mg", 0.7999, 0.9824, 0.8299], ["O", 0.4809, 0.1502, 0.8532], ["N", 0.6456, 0.9728, 0.8571], ["N", 0.1636, 0.1547, 0.9062], ["O", 0.5007, 0.3214, 0.9078], ["O", 0.5089, 0.9906, 0.8021], ["Mg", 0.5053, 0.4963, 0.8809], ["Mg", 0.1919, 0.1986, 0.8253], ["Hf", 0.0145, 0.4968, 0.7188], ["N", 0.6727, 0.1626, 0.9103], ["O", 0.6742, 0.5034, 0.6947], ["O", 0.8341, 0.1691, 0.6472], ["O", 0.324, 0.0263, 0.7421], ["Mg", 0.5021, 0.3314, 0.8289], ["O", 0.9921, 0.1251, 0.8477], ["O", 0.8248, 0.6656, 0.6445], ["Mg", 0.9601, 0.9741, 0.7246], ["Mg", 0.3478, 0.988, 0.6623], ["Mg", 0.3678, 0.4936, 0.8261], ["O", 0.3292, 0.634, 0.806], ["O", 0.6743, 0.3425, 0.6442], ["O", 0.8067, 0.0076, 0.739]]}, "definitions": "The barrier for holes is the channel's valence edge less the insulator's, and that for electrons is the insulator's conduction edge less the channel's. By our own rule, the glass's valence edge passes over one filled level for every 20 anions, which in oxides usually puts it 0.2 to 0.7 eV under the highest, and with nitrogen can put it further. Its conduction edge passes over up to as many empty levels that are spread over fewer than ten atoms.", "run_times": ["r²SCAN and HSE06 on the channel's crystal (4 atoms): 11 s on 16 vCPUs (Intel Xeon).", "melt, quench and vibrations of the glass with PET-MAD, 6 runs (135 atoms): 2,556 to 2,738 s each on 4 vCPUs (AMD EPYC).", "r²SCAN relaxation of the glass in the DFT code, 6 runs (135 atoms): 140 to 1,741 s each on 16 vCPUs (AMD EPYC, Intel Xeon).", "levels of the glass in the DFT code, once with HSE06 and twice with dielectric-dependent PBE0, 6 runs (135 atoms): 454 to 996 s each on 16 vCPUs (AMD EPYC, Intel Xeon).", "melt and quench of the insulator on the channel with PET-MAD, 10 runs (313 atoms): 1,336 to 3,132 s each on 16 vCPUs (AMD EPYC).", "r²SCAN relaxation of the stack in the DFT code, 10 runs (403 atoms): 524 to 1,206 s each on 16 vCPUs (AMD EPYC, Intel Xeon)."]}